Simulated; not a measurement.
{"formula": "MgHgZn2S4", "space_group": "I-42m", "property": "Seebeck coefficient against doping and temperature", "of": {"carriers": "electrons"}, "method": {"name": "Boltzmann equation at a constant relaxation time, on HSE06's bands with spin–orbit coupling, as our own script fitted them to its levels and r²SCAN's", "program": "The DFT code and BoltzTraP2 26.3.1"}, "notes": ["BoltzTraP2 interpolated the bands from 144 k-points that symmetry leaves distinct, and misses further points near the edges by about 1 meV.", "Each mass is that of one parabolic band with as many electrons and the same conductivity or Seebeck coefficient.", "The values without an axis are for grains of all orientations side by side.", "While one sign of carrier conducts, the coefficient depends on how the relaxation time changes with energy, and not on its length. The second set of values has scattering in proportion to the density of states, which in doped crystals missed measurements by more, nearly always falling short, and sometimes had the wrong sign.", "The highest power factor is sought among the dopings of 10¹⁷ to 10²¹ per cm³ that give the coefficient the carriers' own sign, and leave the Fermi level within 0.5 eV of the gap.", "Doping only moves the Fermi level in the static crystal's bands, which is crude at 10²¹ per cm³. Phonon drag and polarons are left out, and whether the crystal can be so doped or so heated isn't calculated.", "The remaining notes are on the crystal's structure and ground state.", "The gap in r²SCAN is typically 20 to 30% too narrow, by our tests."], "caution": "Some of these results are doubtful; see the notes after them.", "structure": {"cell": {"a": 5.544, "c": 11.337}, "sites": [["Mg", "2a", 0, 0, 0], ["Hg", "2b", 0, 0, 0.5], ["Zn", "4d", 0, 0.5, 0.25], ["S", "8i", 0.2406, 0.2406, 0.1358]], "relaxed_in": "r²SCAN", "starting_structure": "a calculated one from the Alexandria database"}, "values": {"net_doping_per_cm3": [1e+18, 1e+19, 1e+20, 1e+21], "seebeck_coefficient_microvolt_per_K": {"300 K": [-297, -123, -33, null], "600 K": [-387, -199, -65, null], "900 K": [-442, -250, -94, null]}, "seebeck_coefficient_with_scattering_by_density_of_states_microvolt_per_K": {"300 K": [-247, -86, -13, null], "600 K": [-334, -150, -29, null], "900 K": [-386, -195, -47, null]}, "seebeck_coefficient_by_axis_microvolt_per_K": {"a": {"300 K": [-297, -124, -33, null], "600 K": [-388, -199, -65, null], "900 K": [-443, -250, -95, null]}, "c": {"300 K": [-296, -123, -32, null], "600 K": [-387, -199, -64, null], "900 K": [-442, -249, -93, null]}}, "conductivity_over_relaxation_time_1e18_per_ohm_m_s": {"300 K": [0.13, 1.2, 10, null], "600 K": [0.12, 1.2, 9.8, null], "900 K": [0.11, 1.1, 9.5, null]}, "conductivity_over_relaxation_time_by_axis_1e18_per_ohm_m_s": {"a": {"300 K": [0.13, 1.2, 10, null], "600 K": [0.12, 1.2, 10, null], "900 K": [0.11, 1.1, 9.7, null]}, "c": {"300 K": [0.12, 1.2, 9.5, null], "600 K": [0.11, 1.1, 9.3, null], "900 K": [0.11, 1.1, 9.0, null]}}, "fermi_level_above_the_conduction_band_bottom_eV": {"300 K": [-0.02, 0.07, 0.32, null], "600 K": [-0.1, 0.04, 0.31, null], "900 K": [-0.21, -0.01, 0.29, null]}, "conductivity_mass_in_electron_masses": {"300 K": [0.22, 0.23, 0.28, null], "600 K": [0.24, 0.24, 0.29, null], "900 K": [0.25, 0.26, 0.3, null]}, "seebeck_mass_in_electron_masses": {"300 K": [0.21, 0.22, 0.23, null], "600 K": [0.22, 0.22, 0.24, null], "900 K": [0.22, 0.23, 0.24, null]}, "highest_power_factor_over_relaxation_time_1e10_W_per_m_K2_s": {"300 K": 1.9, "600 K": 5.1, "900 K": 9.0}, "doping_at_that_power_factor_per_cm3": {"300 K": 8e+18, "600 K": 3e+19, "900 K": 5e+19}, "seebeck_coefficient_at_that_power_factor_microvolt_per_K": {"300 K": -136, "600 K": -134, "900 K": -138}, "gap_of_these_bands_eV": 2.66}, "ground_state": {"method": "r²SCAN", "program": "dft", "energy_above_hull_meV_per_atom": 31, "magnetic_order": "none"}, "notes_on_the_results": {"notes": ["The bands are r²SCAN's, corrected by a fit to HSE06's own levels at 46 k-points. Near the edges the fit misses a point that is left out of it by about 2 meV, on average.", "The bands have a gap of 2.66 eV, against a gap of 2.05 eV in r²SCAN with spin–orbit coupling.", "Within 0.3 eV of their bottom, the conduction bands have minima at Γ (one valley).", "A null Seebeck coefficient at one doping is where the Fermi level would lie over 0.5 eV beyond the gap, which wasn't calculated."], "on_the_method": {"known_error": "In our only tests with gaps over 1 eV in r²SCAN, on three oxides and TiCoSb, whose gaps reach 2.2 eV, it fell short of all 14 measured coefficients, typically by a third."}}, "run_times": {"this_property": ["r²SCAN+SOC single point with band energies, 3 runs (8 atoms, 75 k-points): from 14 s (bands at 30 k-points) to 21 s (bands at 87 k-points) on 16 vCPUs (AMD EPYC), summing to 54 s.", "r²SCAN+SOC single point with band energies, 2 runs (8 atoms, 75 k-points): 20 s (bands at 7 k-points) and 24 s (bands at 8 k-points) on 4 vCPUs (AMD EPYC).", "Gaussian-process model of a hybrid's correction to the bands, 3 runs: 1 to 2 s each on 4 vCPUs (AMD EPYC), summing to 4 s.", "HSE06+SOC single point with band energies, 2 runs (8 atoms, 32 k-points, light settings): 2.1 min (bands at 17 k-points) and 3.8 min (bands at 21 k-points) on 16 vCPUs (AMD EPYC).", "BoltzTraP2, band interpolation and Boltzmann transport (8 atoms, 12 bands, 144 irreducible k-points): 5 s on 4 vCPUs (AMD EPYC).", "BoltzTraP2, band interpolation and search for valleys (8 atoms, 12 bands, 144 irreducible k-points): 3 s on 4 vCPUs (AMD EPYC).", "Together these used 1.9 vCPU-hours."]}}